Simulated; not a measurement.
{"formula": "HfCu7Al5", "space_group": "Imm2", "property": "Bader charges", "method": {"name": "r²SCAN, with Bader's analysis of the density", "program": "our DFT code", "known_error": "In our tests on over 100 crystals, our DFT code's and VASP's mean charges of an element differed by 0.01 e in the median, and by about 0.3 e at most, in perchlorates, where our DFT code's match a calculation with all the electrons."}, "notes": ["Sites are numbered by element in the order of the structure's list, and are given only where an element's atoms differ by 0.05 e or more.", "A Bader charge is not an oxidation state: in a salt it's usually smaller, and in an alloy it also counts how the atoms share the space.", "Our own script averages the atoms' charges, and gives any maximum of the density on a bond between two like atoms of a non-metal or metalloid to those atoms.", "Electrons between the atoms, as in an electride, count as an atom's unless the density has a maximum there.", "The values leave out spin–orbit coupling."], "structure": {"cell": {"a": 4.88, "b": 8.443, "c": 8.492}, "sites": [["Hf", "2a", 0, 0, 0], ["Cu", "2b", 0, 0.5, 0.2943], ["Cu", "4d", 0, 0.2773, 0.503], ["Cu", "8e", 0.2494, 0.2519, 0.7558], ["Al", "2a", 0, 0, 0.3511], ["Al", "2a", 0, 0, 0.6619], ["Al", "2b", 0, 0.5, 0.699], ["Al", "4d", 0, 0.3433, 0.0095]], "relaxed_in": "r²SCAN", "starting_structure": "a calculated one, made by putting other elements into a structure from the Materials Project or the Crystallography Open Database and relaxing it with the learned potential PET-OMat"}, "values": {"mean_charges_e": {"Hf": 1.47, "Cu": -0.9, "Al": 0.96}, "charges_of_unlike_sites_e": {"Cu1": -0.52, "Cu2": -0.8, "Cu3": -1.05, "Al1": 0.89, "Al2": 0.99, "Al3": 1.17, "Al4": 0.89}, "mean_basin_volumes_Å3": {"Hf": 15.4, "Cu": 15.2, "Al": 10.7}}, "ground_state": {"method": "r²SCAN", "program": "our DFT code", "energy_above_hull_meV_per_atom": 16, "magnetic_order": "none"}, "run_times": {"this_property": ["Our DFT code, r²SCAN single point with Bader charges (13 atoms, 500 k-points): 31 s on 16 vCPUs (AMD EPYC)."]}}